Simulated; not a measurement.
{"formula": "NbC", "space_group": "Fm-3m", "property": "surface energy and work function", "of": {"face": "(1 1 1)", "termination": "half a plane of Nb, with C at 1.29 Å beneath it as cut"}, "method": {"name": "r²SCAN on a slab", "program": "dft", "known_error": "In our r²SCAN tests, work functions were 0.2 eV too low on average and up to 0.7 (37 faces of 16 crystals), and five elements' mean surface energies within 21% of measurement; compounds' are untested."}, "notes": ["The surface stress is rough: in our test on one face of a metal, it went from 0.8 to 1.9 N/m with the mesh and the thickness.", "The cut leaves half of one plane on each side, and a face that ends in a whole plane can have very different values.", "The cut breaks 57.5 Nb–Nb (3.17 Å) and 34.5 Nb–C (2.24 Å) bonds per nm², for the two new faces together.", "The slab is bare and stoichiometric. A learned potential (PET-OMat) chose its cut and starting positions, from which r²SCAN relaxed it. A reconstruction may have been missed, and no other thickness was tried."], "structure": {"cell": {"a": 4.482}, "sites": [["Nb", "4a", 0, 0, 0], ["C", "4b", 0.5, 0.5, 0.5]], "relaxed_in": "r²SCAN", "starting_structure": "a measured one from the Crystallography Open Database", "slab": {"atoms": 24, "thickness_A": 15.5, "surface_cell": {"a": 3.17, "b": 5.49, "gamma": 90.0}}}, "values": {"surface_energy_J_per_m2": 3.49, "work_function_eV": 3.25, "tensile_surface_stress_averaged_over_directions_N_per_m": 0.5, "outer_atoms_move_out_from_slab_middle_A": {"Nb": -0.29}}, "measured": ["Measured on NbC (Fm-3m): mean surface energy 2.35 J/m².", "Measured on NbC (Fm-3m): work function 4.02 eV (298 K).", "Measured on NbC (Fm-3m): work function 3.8 eV."], "ground_state": {"method": "r²SCAN", "program": "dft", "energy_above_hull_meV_per_atom": 5, "magnetic_order": "none"}, "run_times": {"this_property": ["The learned potential PET-OMat, screening and relaxations of candidate slabs, 3 runs (at most 112 atoms): from 19 s (1 face) to 50 s (7 faces) on 16 vCPUs (AMD EPYC), summing to 93 s.", "r²SCAN relaxation in a fixed cell, 4 runs (cell with vacuum): from 13 s (14 atoms, 144 k-points, 4 steps) to 2.7 min (40 atoms, 54 k-points, 5 steps) on 16 vCPUs, summing to 5.8 min.", "r²SCAN single point, 5 runs: from 12 s (14 atoms, 324 k-points, cell with vacuum) to 53 s (4 atoms, 4,797 k-points) on 4 vCPUs, summing to 2.0 min.", "r²SCAN single point, 3 runs (cell with vacuum): from 24 s (20 atoms, 234 k-points) to 53 s (40 atoms, 117 k-points) on 16 vCPUs, summing to 1.8 min.", "Together these used 2.6 vCPU-hours.", "These runs were for 4 cuts of its faces together."]}}